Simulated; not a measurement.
{"formula": "NdRu4B4", "space_group": "I4_1/acd", "property": "optical response and colour of a metal", "method": {"name": "r²SCAN", "program": "our DFT code", "known_error": "In our tests on 21 metals, its reflectance near 633 nm missed the measured one by 4 percentage points in the median, but by 19 to 28 in copper, TiN and AuAl₂, and in an earlier test by 38 in VN."}, "notes": ["The spectrum is that of independent particles, without local fields or spin–orbit coupling. The free electrons' damping isn't calculated, but taken as 0.1 eV. The transitions between bands are smeared by 0.1 eV, and their lifetimes, which would smooth peaks and dips, are left out.", "A reflectance is a flat surface's at normal incidence, and the colour is that of its mirror reflection in daylight. They and ε are means over polarisations. The film is free-standing and has that mean ε, and the sunlight is AM1.5G. The sphere is far smaller than the wavelength, and a value for a range is a mean over photon energy.", "The 4f electrons of Nd are held in the core, so every transition from or to them is missing.", "The lowest plasmon is taken as the first energy at which ε₁ rises through zero with an ε₂ under 2, or under 5 if that zero is sharp. The strongest peak of energy loss can lie far higher. Over 8 eV ε₁ often grazes zero, so the plasmon can be many eV wide, and another zero could have counted. Its energy hasn't been tested against measurement.", "The remaining notes are on the crystal's structure and ground state.", "A real form can lie above another if it is made at high pressure or temperature. DFT can also misrank two forms, as r²SCAN puts rutile above anatase, and hcp Co above bcc.", "Nd is calculated as trivalent, with its 4f electrons held in the core, so their moment and levels are left out. Its PAW file is pslibrary's, regenerated with an added f projector that was set by agreement with VASP."], "caution": "The crystal's structure or ground state is in some doubt; see the notes after the results.", "values": {"unscreened_plasma_energy_of_free_electrons_eV": 2.31, "least_unscreened_plasma_energy_over_polarisations_eV": 1.64, "polarisation_of_plasmon_and_onset": "across c", "lowest_plasmon_eV": 19.74, "interband_onset_eV": null, "reflectance_percent": {"450 nm": 53, "550 nm": 56, "633 nm": 57, "650 nm": 57}, "permittivity_at_633_nm": {"ε1": 5.3, "ε2": 29}, "interband_ε2": {"0.5 eV": 39, "0.75 eV": 24, "1 eV": 28, "1.25 eV": 35, "1.5 eV": 33, "2 eV": 28, "3 eV": 17, "5 eV": 8.7}, "colour_CIELAB": {"L*": 80, "a*": 0, "b*": 3, "C*": 3}, "sunlight_absorbed_by_an_opaque_piece_percent": 44, "daylight_through_a_10_nm_film_percent": 17, "width_of_hyperbolic_range_eV": 0.0, "absorption_of_a_small_sphere_in_water_um2_per_um3": {"400 to 700 nm": 12, "700 to 1350 nm": 3.4}, "mean_interband_ε2_from_800_to_2500_nm": 30}, "structure": {"origin_choice": 2, "cell": {"a": 7.513, "c": 15.078}, "sites": [["Nd", "8b", 0, 0.25, 0.125], ["Ru", "32g", 0.1154, 0.1049, 0.4365], ["B", "32g", 0.1439, 0.0837, 0.2935]], "relaxed_in": "r²SCAN", "starting_structure": "a calculated one from the Materials Project"}, "ground_state": {"method": "r²SCAN", "program": "our DFT code", "energy_above_hull_meV_per_atom": 36, "magnetic_order_without_4f_moments": "none"}, "notes_on_the_results": {"notes": ["The free electrons' plasma energy is 2.31 eV (2.6 across c and 1.6 along c). The plasmon is given for light polarised across c, where the crystal conducts best. That polarisation's ε₁ first rises through zero at 0.59 eV, but with an ε₂ of 25 that is too damped to count as a plasmon. The lowest zero that is sharp, or has little loss, is the plasmon at 19.74 eV.", "Up to 8 eV, the mean ε₂ of the transitions between bands has a local peak of 34 at 1.3 eV. For light polarised across c, the ε₂ of the transitions between bands is already over 1 at 0.3 eV, the lowest energy that is looked at, so no onset is given. A clear window, in which it stays under 1 just above the plasmon, is looked for only where the plasmon lies under 5 eV.", "At 633 nm, depending on the polarisation, it reflects 56% across c and 59% along c, a contrast of 2 points by the unrounded values.", "The absorption of a small sphere of it in water has no strong, clear peak between 0.5 and 5 eV, but rises to 46 μm² per μm³ by 5 eV. The sphere's plasmon needs ε₁ near −3.5 and a small ε₂.", "From 2.18 eV to 3.19 eV, ε₁ is negative for one polarisation and positive for another, and that is the widest of several such stretches. But to count as hyperbolic it has to be larger in size than ε₂ in both, and no such range is 0.05 eV wide. Within that stretch it comes nearest at 2.72 eV, where ε is 2.3 + 19i across c and −3.3 + 19i along c.", "The remaining notes are on the crystal's structure and ground state.", "Another structure of this formula, one built by analogy with a form of NdOs₄B₄, in space group P4_2/n, lies 35 meV per atom below the crystal."]}, "run_times": {"this_property": ["Our DFT code, r²SCAN single point with independent-particle optics (36 atoms, 147 k-points, 413 bands, k·p interpolation between the k-points): 1.7 min on 16 vCPUs (AMD EPYC)."]}}